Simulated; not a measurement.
{"molecule": "Rh(acac)(C2H4)", "what": "The cross section and rate for the ionisation of (acetylacetonato)(ethylene)rhodium by electrons, with its polarisability, in the gas", "formula": "C7H11O2Rh", "ligands": {"acac": "acetylacetonato", "C2H4": "ethylene"}, "about": "Each species is calculated as one molecule in vacuum, in its lowest form found. Molecules are chosen to fill series, and some have never been made.", "series": ["The ions of M(acac)(C2H4), in the gas", "The ions of Rh(C2H4)X, in the gas", "The ions of Rh(acac)L (L neutral), in the gas", "The ions of Rh(acac)(C2H4)ₙ, in the gas"], "method": {"structure": "The lowest form found of the neutral, a singlet, from starts that the learned potential OrbMol-v2 proposed. It was relaxed in ωB97X-D3(BJ), in PySCF.", "cross_section": "The binary-encounter-Bethe (BEB) model of Kim and Rudd (Phys. Rev. A 50, 3954), a formula with no fitted constant, on the binding and kinetic energies of Hartree–Fock orbitals from PySCF 2.15.1. Those are in def2-TZVP. The level with the largest share (99%) of the orbital that ωB97X-D3(BJ)'s ion lacks is moved to ωB97M-V's vertical ionisation energy, as is any that lies above that, and the others keep Hartree–Fock's energies, which are often too deep. The rates depend strongly on those levels, so they're rougher than the peak. It's the total over all the ions that a collision gives, but leaves out excitation followed by autoionisation. Orbitals of like energies are listed together. Atoms beyond Ne have that basis uncontracted, and SBKJC core potentials, after Huo and Kim (Chem. Phys. Lett. 319, 576). Ionisation from those cores is left out.", "on_G₀W₀'s_levels": "The same sum, on ωB97X-D3(BJ)'s orbitals in that basis, with their binding energies from PySCF's G₀W₀ (density-fitted, by analytic continuation), and with no level moved. Each estimates a band of the photoelectron spectrum, without spin–orbit coupling, though beyond about 20 eV a real band often breaks up into satellites. Levels that DFT puts deeper than 40 eV only keep DFT's energies, and are marked so. A level's make-up is Löwdin's, in the free atoms' orbitals.", "dipole_and_polarisability": "ωB97M-V without its VV10 term, in PySCF, with all electrons in x2c-TZVPPall and diffuse functions. The polarisability is the electronic part alone, from the dipole in small static fields."}, "checks_against_measurements": ["On 1 measured peak cross section of a transition metal's compound, BEB on Hartree–Fock's levels is off by 0.30 Å² (2.0%), but that is too few to judge. BEB on G₀W₀'s levels is off by 9.7%.", "The rates, and the cross sections away from the peak, aren't checked.", "On 23 measured first photoelectron bands of transition metals' compounds (mostly closed shells), G₀W₀ is off by a mean of 0.25 eV (2.6%) and at most 0.7 eV, which passes the limit of 5% that was set beforehand. Their deeper levels aren't checked.", "On 16 measured polarisabilities (of hydrides, halides, three metallocenes and OsO4), ωB97M-V is off by a mean of 0.31 Å³ (3.6%), which passes the limit of 6% that was set beforehand, as do its trends. It had no case like this one, so this counts as unchecked."], "vertical_ionisation_energy_eV": {"ωB97M-V": 7.21, "PBE0-D3(BJ)": 7.06, "r²SCAN-D4": 6.99, "B2GP-PLYP-D3(BJ)": 7.31}, "Hartree–Fock_orbitals_[binding_eV,kinetic_eV,electrons]": [[8.8, 45.2, 2], [9.1, 70.5, 2, "moved to the ionisation energy"], [9.7, 65.2, 2], [10.2, 64.4, 2], [10.7, 51.6, 2], [11.0, 64.8, 2], [12.0, 53.3, 2], [13.1, 55.9, 2], [13.5, 33.9, 2], [14.0, 43.1, 2], [14.4, 38.7, 2], [14.7, 33.1, 2], [15.2, 40.6, 2], [15.3, 30.9, 2], [16.0, 32.6, 4], [16.2, 47.4, 2], [16.6, 32.1, 2], [17.1, 28.0, 2], [18.0, 37.3, 2], [18.6, 49.0, 2], [20.0, 53.1, 2], [21.6, 33.8, 2], [21.8, 47.2, 2], [25.9, 37.6, 2], [27.6, 39.7, 4], [28.8, 44.4, 2], [37.3, 70.4, 4], [63.2, 64.8, 6], [100.6, 43.2, 2], [306.2, 435.9, 14], [559.0, 794.4, 4]], "BEB_cross_section_Å²": {"8 eV": 0.125, "10 eV": 0.651, "12 eV": 1.74, "15 eV": 3.88, "20 eV": 8.77, "30 eV": 16.5, "50 eV": 23.3, "70 eV": 25.1, "100 eV": 24.9, "200 eV": 20.4, "500 eV": 12.3, "1000 eV": 7.52}, "its_peak": {"eV": 80, "Å²": 25.2}, "BEB_rate_coefficient_for_Maxwellian_electrons_m³_per_s": {"kT = 2 eV": {"value": 9.8e-16, "with_the_methods'_highest_and_lowest_ionisation_energies": [9.5e-16, 1.1e-15]}, "kT = 3 eV": {"value": 6.1e-15, "with_the_methods'_highest_and_lowest_ionisation_energies": [6e-15, 6.4e-15]}, "kT = 5 eV": {"value": 3.5e-14, "with_the_methods'_highest_and_lowest_ionisation_energies": [3.4e-14, 3.5e-14]}, "kT = 10 eV": {"value": 1.7e-13, "with_the_methods'_highest_and_lowest_ionisation_energies": [1.7e-13, 1.7e-13]}}, "on_G₀W₀'s_levels": {"G₀W₀_levels_[binding_eV,kinetic_eV,electrons,make-up]": [[7.2, 69.0, 2, "83% Rh 4d"], [7.6, 67.0, 2, "64% Rh 4d"], [8.3, 58.5, 2, "52% Rh 4d, 32% C 2p"], [8.3, 77.8, 2, "83% Rh 4d"], [9.0, 51.2, 2, "46% Rh 4d, 42% C 2p"], [9.9, 48.6, 2, "57% C 2p, 36% O 2p"], [11.0, 51.4, 2, "51% C 2p, 29% O 2p"], [11.3, 54.2, 2, "46% O 2p, 30% C 2p"], [12.5, 32.1, 2, "48% C 2p, 42% H 1s"], [12.7, 45.2, 2, "44% O 2p, 31% C 2p"], [13.2, 39.2, 2, "41% C 2p, 31% O 2p"], [13.7, 35.0, 2, "56% C 2p, 32% H 1s"], [13.9, 43.1, 2, "49% C 2p, 22% H 1s"], [14.3, 30.5, 2, "55% C 2p, 35% H 1s"], [14.4, 35.4, 2, "63% C 2p, 23% H 1s"], [14.5, 46.2, 2, "50% C 2p, 34% O 2p"], [15.1, 32.1, 4, "57% C 2p, 20% O 2p"], [15.6, 27.7, 2, "63% C 2p, 27% H 1s"], [16.2, 36.0, 2, "55% C 2p"], [16.6, 49.9, 2, "41% O 2p, 39% C 2p"], [17.6, 53.8, 2, "43% O 2p"], [19.1, 34.8, 2, "36% C 2s, 35% H 1s"], [19.3, 47.7, 2, "38% C 2p, 27% C 2s"], [22.6, 38.6, 2, "44% C 2s, 30% C 2p"], [23.9, 40.7, 4, "55% C 2s, 20% H 1s"], [24.6, 45.4, 2, "54% C 2s, 22% C 2p"], [31.4, 71.1, 4, "57% O 2s"], [55.3, 65.3, 4, "100% Rh 4p", "DFT's"], [56.0, 65.0, 2, "98% Rh 4p", "DFT's"], [88.9, 43.8, 2, "98% Rh 4s", "DFT's"], [280.2, 435.5, 14, "99% C 1s", "DFT's"], [523.1, 793.8, 4, "100% O 1s", "DFT's"]], "BEB_cross_section_Å²": {"8 eV": 0.175, "10 eV": 1.37, "12 eV": 3.03, "15 eV": 6.12, "20 eV": 12.3, "30 eV": 21.2, "50 eV": 28.4, "70 eV": 30.0, "100 eV": 29.4, "200 eV": 23.7, "500 eV": 14.1, "1000 eV": 8.6}, "its_peak": {"eV": 76, "Å²": 30.1}, "BEB_rate_coefficient_for_Maxwellian_electrons_m³_per_s": {"kT = 2 eV": 1.7e-15, "kT = 3 eV": 9.7e-15, "kT = 5 eV": 5e-14, "kT = 10 eV": 2.3e-13}, "agreement": "Its first level, at 7.25 eV, is within 1% of ωB97M-V's vertical ionisation energy without its spin–orbit shift. Its peak is 19% above that on Hartree–Fock's levels, and its rate at kT = 3 eV is 58% above theirs."}, "in_ωB97M-V": {"dipole_moment_D": 1.58, "mean_polarisability_Å³": 19.8}, "atoms_in_ωB97X-D3(BJ)_Å": "Rh 0.000 0.000 0.000; C 3.008 -1.557 2.655; C 1.899 -1.520 1.632; O 1.475 -0.357 1.336; C 1.417 -2.724 1.087; C 0.395 -2.848 0.130; C -0.005 -4.223 -0.354; O -0.270 -1.902 -0.408; H 2.658 -1.077 3.581; H 3.343 -2.579 2.877; H 3.859 -0.966 2.282; H 1.878 -3.648 1.437; H -1.074 -4.381 -0.146; H 0.581 -5.020 0.122; H 0.128 -4.273 -1.445; C -0.942 0.534 -1.785; C -1.894 0.447 -0.757; H -0.835 -0.276 -2.515; H -0.586 1.515 -2.126; H -2.542 -0.432 -0.671; H -2.287 1.359 -0.289", "run_times": ["ωB97X-D3(BJ) relaxations of a neutral species, with its vibrations, and its single points in four functionals and with spin–orbit coupling, and its ions at that structure, its Hartree–Fock orbitals and its dipole in small fields, in PySCF (21 atoms): 1,237 s on 16 vCPUs (Intel Xeon).", "ωB97X-D3(BJ) single points of a neutral and its cation, with the neutral's Hartree–Fock orbitals and G0W0 levels, in PySCF (21 atoms): 133 s on 16 vCPUs (AMD EPYC)."]}